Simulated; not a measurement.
{"reaction": "Mo(OtBu)6 + NH3 → Mo(NH2)(OtBu)5 + tBuOH", "what": "Exchange of OtBu in hexakis(tert-butoxo)molybdenum with NH3, in the gas", "ligands": {"OtBu": "tert-butoxo", "NH2": "amido"}, "about": "Each species is calculated as one uncharged molecule in vacuum, in its lowest form found, whatever its form in a real solid, liquid or vapour. Molecules are chosen to fill series, and some have never been made.", "series": ["Exchange of X in MoX6 with NH3, in the gas"], "method": {"program": "The DFT code, in Gaussian basis sets, with all electrons and scalar relativity (X2C).", "structures": "Shapes, conformers and spins were searched with the learned potential OrbMol-v2. The lowest few of each spin were then relaxed in PBE0-D3(BJ), which also gave the harmonic vibrations. That used x2c-TZVPPall on C and H, and the energies' basis on other atoms.", "energies": "Single points on those structures, each with a search for lower electronic states, in x2c-TZVPPall (quadruple zeta from K on) with added diffuse functions, and with no counterpoise correction. Open shells are unrestricted, and so is a singlet where that lowers it. Each species has the spin that is lowest in ωB97M-V, which is the main method. ωB97M(2) is a double hybrid.", "thermal_terms": "An ideal gas at 1 bar, of rigid rotors with PBE0-D3(BJ)'s unscaled harmonic vibrations. The entropy of modes under about 100 cm⁻¹ is damped by Grimme's formula. Only one conformer counts, so entropies and free energies of floppy molecules are rough. All the methods share these terms, and the spin–orbit shift.", "charges_and_bond_orders": "Intrinsic charges and spin populations come from the DFT code's own form of intrinsic atomic orbitals, and bond orders are Wiberg–Mayer indices in similar orbitals.", "spin_orbit_coupling": "Its shift is that of self-consistent two-component PBE0, in a triple-zeta basis with spin–orbit core potentials on heavy atoms. A light degenerate radical has its first-order lowering instead, and a free F, Cl or Br atom has its hydride's shift plus that lowering (an atom's from the DFT code's built-in PBE atom)."}, "check_against_measurements": "This reaction counts as unchecked, as the check had too few cases like it. On 30 measured exchange enthalpies (nearly all the mean, per ligand, of replacing all of a centre's halides, methyls or hydrides with HF or water), ωB97M-V is off by a mean of 5 kJ/mol (11%), and passes the marks that were set beforehand.", "check_of_the_search": "Of 139 random reactions that were searched again, with 2.5 times the effort and other random starts, 0 of 263 species and 2 of 32 saddles came out over 4 kJ/mol lower. The largest fall in a barrier was 41 kJ/mol (13%). The reaction enthalpies moved by a mean of 0.1 kJ/mol (0.04%). That leaves out 1 whose repeat hadn't ended.", "products_less_reactants": {"enthalpy_at_298_K_kJ_per_mol": {"ωB97M-V": 43.0, "PBE0-D3(BJ)": 37.4, "r²SCAN-D4": 41.4, "ωB97M(2)": 41.7}, "agreement": "The 4 values agree on its sign. They span 6 kJ/mol, or 13% of ωB97M-V's.", "its_parts_kJ_per_mol": {"ωB97M-V electronic energy": 43.8, "spin–orbit shift": 0.0, "PBE0-D3(BJ) zero-point energy": 3.1, "heating to 298 K": -3.9}, "PBE0-D3(BJ)_entropy_at_298_K_J_per_mol_K": 42, "ωB97M-V_Gibbs_energy_at_1_bar_kJ_per_mol": {"298 K": 30, "500 K": 21, "700 K": 10}, "D3(BJ)_dispersion's_part_of_PBE0's_value_kJ_per_mol": 28.4}, "barrier": {"path": "One step, in the reactant's spin, in which one molecule of the co-reactant binds to the centre, and passes a hydrogen to the leaving ligand's donor atom. No other mechanism was searched, and one may be faster. Any complex of the two reactants isn't calculated here. Where a Lewis acid meets a base such as NH3 or H2O, the barrier from their complex can be higher by 100 kJ/mol or more.", "search": "It's the lowest found in 48 tries with the learned potential OrbMol-v2, refined in PBE0-D3(BJ). Only the potential's own saddle, which lies close by, was followed downhill to both sides.", "check_against_measurements": "This kind of step is unchecked, as the check had no such case. A check on 9 measured activation energies (of β-hydride elimination from alkyls of B, Al and Ga, and of the decay of SiH4, Si2H6 and GeH4) missed its marks, as only 5 gave a saddle in PBE0. With ωB97M-V added for such saddles, 9 of the same cases give one, and ωB97M-V is off by a mean of 10 kJ/mol (6.3%), and most on Si2H6, whose saddle lies under its products. Its changes between like molecules are 83% off, and too few are clear for a verdict.", "from_the_separate_reactants_to_the_saddle_without_tunnelling": {"enthalpy_at_298_K_kJ_per_mol": {"ωB97M-V": 178.4, "PBE0-D3(BJ)": 188.0, "r²SCAN-D4": 172.3, "ωB97M(2)": 175.7}, "agreement": "The 4 values agree on its sign. They span 16 kJ/mol, or 9% of ωB97M-V's.", "its_parts_kJ_per_mol": {"ωB97M-V electronic energy": 175.2, "spin–orbit shift": -0.1, "PBE0-D3(BJ) zero-point energy": 12.6, "heating to 298 K": -9.4}, "PBE0-D3(BJ)_entropy_at_298_K_J_per_mol_K": -197, "ωB97M-V_Gibbs_energy_at_1_bar_kJ_per_mol": {"298 K": 237, "500 K": 275, "700 K": 311}, "D3(BJ)_dispersion's_part_of_PBE0's_value_kJ_per_mol": -17.4}, "saddle_in_PBE0-D3(BJ)": {"imaginary_wavenumber_cm⁻¹": 94, "breaking": [{"bond": "N–H", "length_Å": 1.08, "order": 0.65}, {"bond": "Mo–O", "length_Å": 2.468, "order": 0.32}], "forming": [{"bond": "O–H", "length_Å": 1.427, "order": 0.21}, {"bond": "Mo–N", "length_Å": 2.218, "order": 0.51}], "moving_hydrogen's_intrinsic_charge_e": 0.32, "centre's_intrinsic_charge_e": 1.87, "atoms_Å": "Mo 0.000 0.000 0.000; C 2.868 -1.836 2.592; C 2.651 -0.660 1.640; C 2.957 0.605 2.429; C 3.560 -0.831 0.429; O 1.291 -0.696 1.217; H 2.231 -1.743 3.472; H 3.907 -1.832 2.929; H 2.668 -2.793 2.117; H 2.728 1.489 1.853; H 2.374 0.621 3.351; H 4.014 0.620 2.703; H 3.336 -0.085 -0.326; H 4.607 -0.742 0.726; H 3.418 -1.818 -0.014; C -0.511 -2.948 2.388; C -0.498 -2.999 0.865; C -1.640 -3.901 0.400; C 0.809 -3.580 0.326; O -0.744 -1.701 0.361; H -0.381 -3.951 2.799; H 0.275 -2.304 2.766; H -1.473 -2.561 2.726; H -1.779 -3.820 -0.677; H -1.404 -4.939 0.644; H -2.575 -3.643 0.894; H 1.103 -4.445 0.923; H 0.689 -3.915 -0.703; H 1.604 -2.845 0.355; C 2.398 1.923 -2.232; C 2.069 2.390 -0.819; C 1.266 3.701 -0.861; C 3.393 2.742 -0.131; O 1.450 1.366 -0.060; H 1.510 1.664 -2.804; H 2.925 2.714 -2.770; H 3.036 1.040 -2.204; H 1.941 4.527 -1.091; H 0.482 3.722 -1.616; H 0.824 3.898 0.115; H 3.942 3.464 -0.739; H 3.215 3.197 0.845; H 4.020 1.863 0.005; C -0.724 0.481 3.628; C -1.057 1.524 2.575; C -2.474 2.039 2.779; C -0.083 2.690 2.620; O -0.985 0.909 1.293; H -0.729 0.934 4.621; H -1.461 -0.321 3.609; H 0.256 0.048 3.441; H -3.200 1.230 2.708; H -2.722 2.795 2.033; H -2.559 2.496 3.767; H -0.072 3.128 3.619; H 0.922 2.365 2.364; H -0.388 3.465 1.915; C -3.708 -0.900 0.689; C -3.518 -0.195 -0.652; C -4.368 -0.910 -1.704; C -4.004 1.254 -0.535; O -2.195 -0.235 -1.103; H -2.996 -0.525 1.421; H -4.723 -0.745 1.064; H -3.544 -1.969 0.578; H -4.260 -0.417 -2.673; H -5.427 -0.910 -1.431; H -4.036 -1.945 -1.807; H -3.410 1.797 0.200; H -5.051 1.302 -0.226; H -3.913 1.761 -1.499; C 1.648 -1.600 -3.479; C 0.281 -1.183 -2.956; C -0.374 -0.170 -3.887; C -0.639 -2.383 -2.816; O 0.514 -0.584 -1.687; H 1.539 -2.112 -4.437; H 2.126 -2.282 -2.774; H 2.294 -0.734 -3.619; H 0.246 0.718 -4.019; H -0.512 -0.622 -4.870; H -1.351 0.114 -3.497; H -1.540 -2.081 -2.284; H -0.904 -2.752 -3.809; H -0.150 -3.190 -2.277; N -0.812 1.664 -1.221; H -1.671 1.048 -1.440; H -1.010 2.469 -0.649; H -0.237 1.907 -2.008"}}, "repeat_with_ωB97M-V's_structures": {"reaction": {"enthalpy_at_298_K_kJ_per_mol": {"ωB97M-V": 45.3, "PBE0-D3(BJ)": 32.9, "r²SCAN-D4": 41.7, "ωB97M(2)": 44.1}, "change_from_the_first_kJ_per_mol": {"ωB97M-V electronic energy": 2.8, "zero-point energy": -1.2}}, "barrier": {"enthalpy_at_298_K_kJ_per_mol": {"ωB97M-V": 179.8, "PBE0-D3(BJ)": 177.6, "r²SCAN-D4": 169.1, "ωB97M(2)": 178.2}, "change_from_the_first_kJ_per_mol": {"ωB97M-V electronic energy": 4.7, "zero-point energy": -4.2}}}, "rates": {"method": "Transition-state theory for this one path, with no tunnelling or recrossing, for a free precursor molecule in 100 Pa of the co-reactant. It's capped where the step or its reverse would outrun the collisions of hard spheres 5 Å across. Where the two bind by over about 90 kJ/mol, most of the precursor can be held as their complex, and reacts more slowly than this. It's the forward rate alone, in the high-pressure limit, so a small molecule at a reactor's pressure can be far slower, and a surface far faster. The rates aren't checked against measurements, and an error of 10 kJ/mol changes one 8-fold at 300 °C. The methods share their entropies, whose error can be tenfold too, and isn't in the spread.", "200 °C": {"log10_of_the_rate_per_s": {"ωB97M-V": -19.8, "PBE0-D3(BJ)": -20.9, "r²SCAN-D4": -19.1, "ωB97M(2)": -19.5}, "spread_across_methods_in_powers_of_ten": 1.7, "in_ωB97M-V": {"set_by": "the saddle", "ΔH_kJ_per_mol": 178, "log10_of_the_prefactor_of_exp(−ΔH/RT)_per_s": -0.2}}, "300 °C": {"log10_of_the_rate_per_s": {"ωB97M-V": -16.2, "PBE0-D3(BJ)": -17.1, "r²SCAN-D4": -15.6, "ωB97M(2)": -16.0}, "spread_across_methods_in_powers_of_ten": 1.4, "in_ωB97M-V": {"set_by": "the saddle", "ΔH_kJ_per_mol": 178, "log10_of_the_prefactor_of_exp(−ΔH/RT)_per_s": 0.0}}, "400 °C": {"log10_of_the_rate_per_s": {"ωB97M-V": -13.6, "PBE0-D3(BJ)": -14.4, "r²SCAN-D4": -13.2, "ωB97M(2)": -13.4}, "spread_across_methods_in_powers_of_ten": 1.2, "in_ωB97M-V": {"set_by": "the saddle", "ΔH_kJ_per_mol": 178, "log10_of_the_prefactor_of_exp(−ΔH/RT)_per_s": 0.2}}}, "species": [{"species": "Mo(OtBu)6", "name": "hexakis(tert-butoxo)molybdenum", "formula": "C24H54MoO6", "spin": "singlet", "starts_relaxed": {"by the learned potential": 56, "by DFT, until clearly higher": 1}, "in_PBE0-D3(BJ)": {"bonds_to_the_centre": [{"ligand": "OtBu", "count": 6, "distances_Å": {"Mo–O": 1.89}, "bond_order": 0.85, "relaxed_force_constant_N_per_m": 269, "ligand's_intrinsic_charge_e": -0.32}], "angles_degrees": {"O–Mo–O": [87, 89, 90, 91, 92, 177, 178]}, "centre's_charge_e": {"intrinsic": 1.9, "Bader": 2.99}, "dipole_moment_D": 0.4, "highest_filled_level_eV": -6.86, "orbital_gap_eV": 4.69, "zero_point_energy_kJ_per_mol": 1985.4, "entropy_at_298_K_J_per_mol_K": 983, "strongest_harmonic_infrared_bands_[cm⁻¹,km/mol]": [[547, 652], [798, 215], [983, 1964], [1207, 1014], [3139, 394]], "atoms_Å": "Mo 0.000 0.000 0.000; C 3.062 -1.187 2.692; C 2.857 -0.329 1.450; C 3.221 1.117 1.758; C 3.699 -0.855 0.295; O 1.496 -0.405 1.082; H 2.422 -0.840 3.505; H 4.100 -1.131 3.024; H 2.823 -2.231 2.489; H 3.003 1.753 0.904; H 2.653 1.488 2.612; H 4.284 1.194 1.995; H 3.526 -0.263 -0.602; H 4.760 -0.813 0.550; H 3.436 -1.890 0.072; C -0.710 -2.582 2.581; C -0.632 -2.925 1.100; C -1.836 -3.761 0.688; C 0.662 -3.672 0.800; O -0.674 -1.727 0.352; H -0.740 -3.494 3.181; H 0.157 -1.993 2.876; H -1.611 -2.001 2.783; H -1.818 -3.947 -0.387; H -1.830 -4.721 1.207; H -2.762 -3.240 0.934; H 0.756 -4.539 1.457; H 0.684 -4.024 -0.231; H 1.514 -3.015 0.958; C 0.133 2.998 -2.265; C 1.204 2.709 -1.223; C 1.479 3.968 -0.411; C 2.486 2.226 -1.892; O 0.732 1.713 -0.337; H -0.766 3.378 -1.780; H 0.489 3.749 -2.972; H -0.128 2.094 -2.811; H 1.874 4.755 -1.058; H 0.562 4.330 0.054; H 2.211 3.771 0.374; H 2.802 2.939 -2.656; H 3.292 2.129 -1.164; H 2.325 1.256 -2.356; C -0.239 0.905 3.767; C -1.122 1.454 2.654; C -2.585 1.345 3.062; C -0.748 2.898 2.355; O -0.928 0.676 1.493; H -0.324 1.532 4.657; H -0.534 -0.110 4.028; H 0.802 0.890 3.449; H -2.853 0.299 3.224; H -3.241 1.753 2.293; H -2.762 1.893 3.990; H -0.922 3.522 3.234; H 0.302 2.965 2.076; H -1.344 3.288 1.529; C -3.616 -0.472 -0.308; C -2.902 0.544 -1.190; C -3.295 0.347 -2.647; C -3.229 1.965 -0.753; O -1.505 0.342 -1.097; H -3.310 -0.356 0.731; H -4.697 -0.336 -0.378; H -3.369 -1.484 -0.626; H -2.755 1.051 -3.282; H -4.366 0.514 -2.780; H -3.062 -0.667 -2.975; H -2.834 2.151 0.243; H -4.310 2.118 -0.738; H -2.790 2.687 -1.442; C 2.159 -1.992 -3.002; C 0.792 -1.364 -2.769; C 0.449 -0.400 -3.898; C -0.279 -2.444 -2.687; O 0.870 -0.637 -1.556; H 2.167 -2.559 -3.935; H 2.408 -2.667 -2.182; H 2.929 -1.221 -3.058; H 1.207 0.378 -3.992; H 0.392 -0.938 -4.846; H -0.515 0.069 -3.707; H -1.241 -2.006 -2.426; H -0.367 -2.947 -3.652; H -0.027 -3.185 -1.933"}}, {"species": "NH3", "name": "ammonia", "formula": "H3N", "smiles": "N", "spin": "singlet"}, {"species": "Mo(NH2)(OtBu)5", "name": "amidopentakis(tert-butoxo)molybdenum", "formula": "C20H47MoNO5", "spin": "singlet", "starts_relaxed": {"by the learned potential": 56, "by DFT, until clearly higher": 2}, "in_PBE0-D3(BJ)": {"bonds_to_the_centre": [{"ligand": "NH2", "count": 1, "distances_Å": {"Mo–N": 1.985}, "bond_order": 0.93, "relaxed_force_constant_N_per_m": 290, "ligand's_intrinsic_charge_e": -0.28}, {"ligand": "OtBu", "count": 2, "distances_Å": {"Mo–O": 1.892}, "bond_order": 0.84, "relaxed_force_constant_N_per_m": 282, "ligand's_intrinsic_charge_e": -0.32}, {"ligand": "OtBu", "count": 2, "distances_Å": {"Mo–O": 1.87}, "bond_order": 0.89, "relaxed_force_constant_N_per_m": 310, "ligand's_intrinsic_charge_e": -0.29}, {"ligand": "OtBu", "count": 1, "distances_Å": {"Mo–O": 1.919}, "bond_order": 0.8, "relaxed_force_constant_N_per_m": 222, "ligand's_intrinsic_charge_e": -0.36}], "angles_degrees": {"N–Mo–O": [84, 85, 92, 95, 176], "O–Mo–O": [85, 88, 89, 90, 92, 95, 96, 169, 173]}, "centre's_charge_e": {"intrinsic": 1.85, "Bader": 2.92}, "dipole_moment_D": 1.42, "highest_filled_level_eV": -6.37, "orbital_gap_eV": 4.31, "zero_point_energy_kJ_per_mol": 1722.8, "entropy_at_298_K_J_per_mol_K": 894, "strongest_harmonic_infrared_bands_[cm⁻¹,km/mol]": [[550, 440], [985, 543], [996, 739], [1209, 684], [3135, 372]], "atoms_Å": "Mo 0.000 0.000 0.000; N 1.744 -0.328 0.888; H 2.081 -1.240 1.152; H 2.465 0.371 0.975; C -1.567 1.828 -2.814; C -2.286 0.673 -2.128; C -2.334 -0.548 -3.037; C -3.693 1.092 -1.721; O -1.603 0.331 -0.949; H -2.080 2.099 -3.739; H -1.545 2.702 -2.161; H -0.541 1.548 -3.045; H -2.860 -1.364 -2.538; H -2.860 -0.315 -3.966; H -1.323 -0.877 -3.273; H -4.194 0.271 -1.206; H -4.284 1.369 -2.597; H -3.648 1.947 -1.044; C -1.275 -3.917 0.832; C -0.180 -3.212 0.044; C 1.189 -3.674 0.525; C -0.355 -3.479 -1.444; O -0.307 -1.824 0.272; H -2.256 -3.563 0.514; H -1.226 -4.995 0.662; H -1.167 -3.731 1.901; H 1.314 -3.450 1.587; H 1.983 -3.186 -0.039; H 1.290 -4.753 0.393; H 0.362 -2.900 -2.023; H -0.215 -4.540 -1.658; H -1.357 -3.187 -1.762; C -2.755 -0.836 2.510; C -1.476 -0.070 2.820; C -0.460 -0.951 3.535; C -1.796 1.154 3.668; O -0.932 0.375 1.599; H -2.538 -1.684 1.863; H -3.462 -0.184 1.996; H -3.218 -1.202 3.430; H -0.860 -1.290 4.493; H 0.461 -0.396 3.716; H -0.218 -1.821 2.927; H -2.509 1.798 3.151; H -2.235 0.852 4.621; H -0.893 1.730 3.873; C -0.724 3.554 0.840; C 0.684 3.033 0.585; C 1.432 3.966 -0.355; C 1.446 2.868 1.893; O 0.586 1.777 -0.060; H -0.684 4.517 1.353; H -1.282 2.846 1.449; H -1.252 3.688 -0.104; H 1.515 4.962 0.084; H 2.436 3.589 -0.554; H 0.901 4.049 -1.305; H 2.478 2.567 1.703; H 1.466 3.813 2.439; H 0.969 2.110 2.513; C 2.912 -1.396 -2.038; C 1.948 -0.311 -2.500; C 2.615 1.054 -2.385; C 1.544 -0.571 -3.947; O 0.764 -0.321 -1.732; H 3.832 -1.352 -2.624; H 3.163 -1.260 -0.987; H 2.475 -2.387 -2.171; H 2.937 1.238 -1.360; H 3.488 1.103 -3.040; H 1.920 1.844 -2.666; H 0.868 0.208 -4.302; H 1.032 -1.532 -4.029; H 2.420 -0.591 -4.597"}}, {"species": "tBuOH", "name": "tert-butanol", "formula": "C4H10O", "smiles": "CC(C)(C)O", "spin": "singlet"}], "run_times": ["search over shapes, conformers and spins, with the learned potential OrbMol-v2, 4 runs (4 to 85 atoms): 11 to 2,827 s each on 4 vCPUs (AMD EPYC).", "PBE0-D3(BJ) relaxations and vibrations, in the DFT code, 2 runs (74 to 85 atoms): 117 to 135 s each on one H200.", "single points in four functionals, with PBE0's charges and bond orders, in the DFT code, 3 runs (74 to 89 atoms): 56 to 84 s each on one H200.", "PBE0-D3(BJ) relaxations and vibrations, in the DFT code, 2 runs (4 to 15 atoms): 7 to 30 s each on 4 vCPUs (AMD EPYC).", "single points in four functionals, with PBE0's charges and bond orders, in the DFT code, 4 runs (4 to 15 atoms): 7 to 65 s each on 4 vCPUs (AMD EPYC).", "PBE0 single points without and with spin–orbit coupling, in the DFT code, 3 runs (74 to 89 atoms): 86 to 115 s each on 32 vCPUs (AMD EPYC).", "PBE0 single points without and with spin–orbit coupling, in the DFT code, 2 runs (4 to 15 atoms): 3 to 5 s each on 4 vCPUs (AMD EPYC).", "search for the saddle point, with the learned potential OrbMol-v2 (89 atoms): 12,334 s on 4 vCPUs (AMD EPYC).", "PBE0-D3(BJ) saddle search and vibrations, in the DFT code (89 atoms): 128 s on one H100.", "ωB97M-V relaxation and vibrations, in the DFT code, with no result as it passed its time limit: 28,804 s on 32 vCPUs (Intel Xeon).", "ωB97M-V relaxation and vibrations, in the DFT code (85 atoms): 3,333 s on 60 vCPUs (Intel Xeon).", "single points in four functionals, with PBE0's charges and bond orders, in the DFT code, 4 runs (74 to 89 atoms): 66 to 87 s each on one H100.", "ωB97M-V relaxation and vibrations, in the DFT code (4 atoms): 12 s on 4 vCPUs (AMD EPYC).", "ωB97M-V relaxation and vibrations, in the DFT code (74 atoms): 1,528 s on 32 vCPUs (AMD EPYC).", "ωB97M-V relaxation and vibrations, in the DFT code (15 atoms): 60 s on 8 vCPUs (AMD EPYC).", "ωB97M-V saddle search, relaxations and vibrations, in the DFT code (89 atoms): 773 s on one H100."]}